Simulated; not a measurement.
{"subject": "Diffusion of one O adatom on bare anatase TiO₂(101)", "series": ["Adatoms on bare anatase TiO₂(101), in which the adatom changes", "O adatoms on bare faces of compounds and semiconductors, in which the substrate changes"], "substrate": "The cell has Ti₄₈O₉₆ and one adatom, in 11.33 × 10.25 Å at 90°, and is 28.3 Å high. The slab was cut from the bulk crystal, with 4 corrugated layers, of which the lowest is held. Its back is bare. Its lattice constants are r²SCAN+rVV10's. The clean slab was relaxed in each semilocal method, also from one random shake, which found nothing lower by over 0.02 eV.", "method": {"r²SCAN+rVV10": "Plane-wave PAW in the DFT code, with a cutoff of 570 eV (the middle of a smooth one), 2 × 2 k-points shifted off Γ, Gaussian smearing of 0.01 eV extrapolated to zero, and a dipole correction. Spin is collinear, with a free moment. Each site and saddle is converged to 0.03 eV/Å on DFT's own forces, and each saddle's DFT curvature along its path is negative or nearly zero, unless a doubt says otherwise. Forces had an SCF tolerance of 1e-6 eV an atom, which is looser than the default. Each energy had the default, and the program's search for lower electronic states.", "rev-vdW-DF2": "Converged in the same way in the same cell, with a cutoff of 510 eV. Its points began at r²SCAN+rVV10's, and it had no search of its own for other sites or paths.", "PBEsol": "Converged in the same way in the same cell, with a cutoff of 510 eV. Its points began at r²SCAN+rVV10's, and it had no search of its own for other sites or paths.", "HSE06+D3(BJ)": "Single points on r²SCAN+rVV10's structures, at 510 eV, with the search for lower electronic states. D3 has its published weights, under which its coefficients can jump along a path, so the barriers are HSE06's without it. Only each route's highest saddle was repeated.", "search": "The learned potential PET-MAD-S v1.6.0, corrected to this case's 113 r²SCAN+rVV10 points, proposed the structures. From 14 unlike places it found 6 sites and traced 14 paths between sites. Exchange with the surface's atoms isn't covered. Every energy here is DFT's, but which sites a saddle joins, and the stability of each point in other directions, rest on that corrected potential. Further rounds let routes stop at minima beneath the surface that lie above the lowest site, but DFT converged no lower route, so the sites and routes are the earlier rounds'.", "left_out": "The energies have no zero-point or thermal part, and no spin–orbit coupling. The cell is neutral, and the surface has no defects but those named."}, "known_errors": ["Against 87 measured barriers on flat faces, mostly of metals, r²SCAN+rVV10's median error is 26% (0.08 eV), more often too high than too low, which misses our mark of 20%. Between cases that share an adatom or a substrate and differ by over 0.1 eV, it has the right order in 169 of 186 pairs, with a mean error of 47% of the mean difference. The measurements have errors too, and those of different laboratories sometimes differ severalfold. Only 9 of them aren't on metals (Ge(001), Si(001), TiO2(110), graphene), and there the median error is 31% (0.09 eV), or 26% in PBEsol.", "Against 26 measured adsorption energies of metal atoms, nearly all on metals, r²SCAN+rVV10's median error is 26% (0.53 eV; always guessing the measured median gives 15%), and it binds too strongly in 21. That misses our mark of 10%.", "A harder search from other starts, begun on another potential, was made for 19 random cases of this sort (4 slower ones, on the less symmetric faces above all, had not ended, and may do worse). It changed 1 of 18 barriers by over 0.03 eV (+0.12 eV), and 3 more had a value in only one of the searches. Rearranged structures are only met by chance, and it met one over 0.1 eV below the usual search's lowest in 4 of those cases. In one its lowest site was 0.1 eV (3%) lower.", "Thicker or wider slabs of this sort weren't tried with an adatom."], "meanings": "An adsorption energy is from the clean slab and the free atom, and is negative where the atom binds. A barrier for hopping is the highest saddle on the lowest route that was found from the adatom's lowest site to a copy of it, less that site's energy. A structure counts as rearranged, and not as a site, if an atom of the slab has left its place, or if the adatom lies over 2 Å below where it would touch the slab from above (by covalent radii).", "energies_eV": {"barrier for hopping, in any other direction": {"r²SCAN+rVV10": 1.538, "rev-vdW-DF2": 1.339, "PBEsol": 1.41, "HSE06": 1.738}, "adsorption energy": {"r²SCAN+rVV10": -2.148, "rev-vdW-DF2": -2.465, "PBEsol": -2.848, "HSE06+D3(BJ)": -1.84}}, "not_found": ["r²SCAN+rVV10 has no barrier for hopping in the easiest direction, as it didn't converge on a saddle at the top of the path."], "agreement_between_methods": ["The adsorption energy spans 1.008 eV among these 4 methods, or 43% of their mean size.", "They agree on the sign of each energy that more than one of them gives."], "rates_per_second": {"about": "At 25, 100, 250 and 400 °C, for crossing one copy of that saddle from the site that its barrier counts from, by transition-state theory with no tunnelling or recrossing. Every method takes r²SCAN+rVV10's prefactors, which treat the adatom alone, on a held slab, as a quantum harmonic oscillator. The prefactors haven't been checked against measurements, and an error of 0.1 eV in a barrier changes a rate 49-fold at 25 °C and 5.6-fold at 400 °C.", "hopping, in any other direction": {"prefactor": "2.1e13, 1.9e13, 1.7e13, 1.7e13 (from vibrations of 9.9, 12.2 and 22.0 THz at the site, and 8.6 and 19.7 THz across the saddle)", "r²SCAN+rVV10": "2.1e-13, 3.2e-8, 2.6e-2, 5.1e1", "rev-vdW-DF2": "4.8e-10, 1.5e-5, 2.2e0, 1.6e3", "PBEsol": "3.0e-11, 1.7e-6, 4.5e-1, 4.6e2", "HSE06": "8.6e-17, 6.3e-11, 3.1e-4, 1.6e0", "fastest_over_slowest": "5.6e6, 2.4e5, 7.0e3, 9.7e2"}}, "routes_in_r²SCAN+rVV10": {"barrier for hopping, in any other direction": "The route runs across [010]. On the corrected potential the route has 4 moves, of 1.4, 1.8, 2.3 and 0.8 Å, and advances by (1.9, 5.1) Å."}, "sites_and_saddles_in_r²SCAN+rVV10": {"lowest site": {"nearest_neighbours_A": "1 O at 1.44, 1 Ti at 2.01, 1 Ti at 2.02", "height_over_the_clean_slab's_outermost_atom_A": 0.09, "most_displaced_atom_of_the_slab": "O, by 0.73 Å", "adatom's_Bader_charge_e": -0.54, "adatom's_Hirshfeld_moment_muB": 0.0, "highest_filled_and_lowest_empty_level_at_the_sampled_k_points_from_the_vacuum_eV": {"r²SCAN+rVV10": [-7.65, -4.82], "HSE06+D3(BJ)": [-8.4, -4.4]}, "atoms_around_the_adatom_A": "O 0.00 0.00 0.00; O -1.44 0.00 0.00; Ti -0.72 -1.65 -0.90; Ti -0.72 1.15 -1.50; O 1.20 1.58 -1.62; O 1.20 -2.20 -0.72; O -0.72 -0.73 -2.40; O 3.02 -0.04 -0.11; O -0.72 2.91 -0.70; O -2.64 1.58 -1.62; O -2.65 -2.20 -0.72; Ti 3.05 1.13 -1.52; Ti 3.06 -1.65 -0.97; Ti 1.18 3.47 -0.97; O -0.72 1.53 -3.50; O -0.72 -3.53 -1.48; O 3.06 -0.71 -2.47"}, "saddle of the hop in another direction": {"energy_over_the_lowest_site_eV": 1.538, "nearest_neighbours_A": "1 O at 1.81, 1 Ti at 1.82", "height_over_the_clean_slab's_outermost_atom_A": 0.38, "most_displaced_atom_of_the_slab": "O, by 0.25 Å", "adatom's_Bader_charge_e": -0.4, "adatom's_Hirshfeld_moment_muB": 0.0, "highest_filled_and_lowest_empty_level_at_the_sampled_k_points_from_the_vacuum_eV": {"r²SCAN+rVV10": [-7.87, -5.11], "HSE06+D3(BJ)": [-8.62, -4.58]}, "adatom's_rough_share_of_the_motion_along_the_path": 0.68, "atoms_around_the_adatom_A": "O 0.00 0.00 0.00; O 0.00 -1.80 -0.19; Ti 0.00 -0.49 -1.75; O 0.00 1.54 -1.04; O 1.90 -0.05 -1.84; O -1.90 -0.05 -1.84; Ti -1.94 1.90 -1.26; Ti 1.94 1.90 -1.26; Ti 0.00 -3.28 -1.22; O 0.00 -2.26 -2.69; O 0.00 -0.02 -3.82; O 1.94 3.50 -0.38; O -1.94 3.50 -0.38; O -3.76 -1.64 -0.39; O 3.76 -1.64 -0.39; O 3.79 1.37 -1.03; O -3.79 1.38 -1.03"}, "other site 1": {"energy_over_the_lowest_site_eV": 0.389, "nearest_neighbours_A": "1 O at 1.47, 1 Ti at 2.09, 2 Ti at 2.20", "height_over_the_clean_slab's_outermost_atom_A": -0.37, "most_displaced_atom_of_the_slab": "O, by 0.43 Å", "adatom's_Bader_charge_e": -0.61, "adatom's_Hirshfeld_moment_muB": 0.0, "highest_filled_and_lowest_empty_level_at_the_sampled_k_points_from_the_vacuum_eV": {"r²SCAN+rVV10": [-7.71, -4.8]}, "atoms_around_the_adatom_A": "O 0.00 0.00 0.00; O 0.00 0.10 -1.46; Ti 0.00 2.04 -0.43; Ti 1.95 -0.36 -0.96; Ti -1.95 -0.36 -0.96; O 1.92 1.54 -0.36; O -1.92 1.53 -0.36; O 2.05 -1.59 0.41; O -2.06 -1.59 0.41; O 1.84 -2.14 -1.97; O -1.84 -2.14 -1.97; O 0.00 2.99 -1.99; O 0.00 -3.61 -0.27; O 0.00 3.62 0.39; O 1.97 0.09 -3.09; O -1.98 0.09 -3.09; Ti 1.89 -3.14 -0.51; Ti -1.89 -3.14 -0.51; O 3.77 0.01 -1.01; O -3.78 0.01 -1.01"}}, "clean_surface": {"band_edges_on_a_Γ_centred_2x2_mesh_from_the_vacuum_eV": {"r²SCAN+rVV10": [-7.74, -4.99], "HSE06+D3(BJ)": [-8.47, -4.58]}, "the_same_at_the_k_points_of_the_adatom's_runs,_which_can_miss_the_edges": {"r²SCAN+rVV10": [-7.77, -4.86], "HSE06+D3(BJ)": [-8.5, -4.44]}}, "free_atom": {"moment_muB": {"r²SCAN+rVV10": 2.0, "rev-vdW-DF2": 2.0, "PBEsol": 2.0, "HSE06+D3(BJ)": 2.0}}, "run_times": ["r²SCAN+rVV10 relaxation of a clean slab (144 atoms): 575 s on 16 vCPUs (Intel Xeon).", "search for sites and paths on the learned potential PET-MAD-S v1.6.0 (145 atoms): 2,098 s on 16 vCPUs (AMD EPYC).", "r²SCAN+rVV10 single points that steer the search in the DFT code, 14 runs (145 atoms): 419 to 1,093 s each on 16 vCPUs (AMD EPYC, Intel Xeon, Intel Xeon 6975P-C).", "search for sites and paths on the learned potential PET-MAD-S v1.6.0, corrected to the DFT points so far, 12 runs (145 atoms): 3,394 to 22,379 s each on 16 vCPUs (AMD EPYC, Intel Xeon).", "r²SCAN+rVV10 points that settle a minimum, and its search for lower states, in the DFT code, 2 runs (145 atoms): 784 to 903 s each on 16 vCPUs (Intel Xeon).", "r²SCAN+rVV10 points that settle a saddle, and its search for lower states, in the DFT code, 7 runs (145 atoms): 926 to 2,398 s each on 16 vCPUs (AMD EPYC, Intel Xeon).", "r²SCAN+rVV10 single points that steer the search in the DFT code, 16 runs (145 atoms): 15 to 28 s each on one H100.", "r²SCAN+rVV10 points that settle a saddle, and its search for lower states, in the DFT code, 3 runs (145 atoms): 64 to 130 s each on one H100.", "r²SCAN+rVV10 single point of a clean slab, with the search for lower states, in the DFT code (144 atoms): 631 s on 16 vCPUs (Intel Xeon).", "r²SCAN+rVV10 states of a free atom in the DFT code (1 atoms): 51 s on 8 vCPUs (AMD EPYC).", "r²SCAN+rVV10 single point of a clean slab, for its band edges, in the DFT code (144 atoms): 10 s on one H200.", "r²SCAN+rVV10 single points for the adatom's vibrations in the DFT code, 2 runs (145 atoms): 20 to 37 s each on one H100.", "rev-vdW-DF2 relaxation of a clean slab, 2 runs (144 atoms): 95 to 493 s each on 16 vCPUs (AMD EPYC 9755, Intel Xeon).", "rev-vdW-DF2 single point of a clean slab, with the search for lower states, in the DFT code (144 atoms): 409 s on 16 vCPUs (Intel Xeon).", "rev-vdW-DF2 states of a free atom in the DFT code (1 atoms): 38 s on 8 vCPUs (AMD EPYC).", "rev-vdW-DF2 points that settle a minimum, and its search for lower states, in the DFT code (145 atoms): 55 s on one H100.", "rev-vdW-DF2 points that settle a saddle, and its search for lower states, in the DFT code (145 atoms): 44 s on one H100.", "PBEsol relaxation of a clean slab, 2 runs (144 atoms): 51 to 389 s each on 16 vCPUs (AMD EPYC 9755).", "PBEsol single point of a clean slab, with the search for lower states, in the DFT code (144 atoms): 182 s on 16 vCPUs (Intel Xeon 6975P-C).", "PBEsol states of a free atom in the DFT code (1 atoms): 16 s on 8 vCPUs (AMD EPYC).", "PBEsol points that settle a minimum, and its search for lower states, in the DFT code (145 atoms): 31 s on one H100.", "PBEsol points that settle a saddle, and its search for lower states, in the DFT code (145 atoms): 38 s on one H100.", "HSE06+D3(BJ) single point of a clean slab, with the search for lower states, in the DFT code (144 atoms): 79 s on one H100.", "HSE06+D3(BJ) states of a free atom in the DFT code (1 atoms): 41 s on 8 vCPUs (AMD EPYC).", "HSE06+D3(BJ) single point of a clean slab, for its band edges, in the DFT code (144 atoms): 15 s on one H100.", "HSE06+D3(BJ) single points, with the search for lower states, in the DFT code (145 atoms): 103 s on one H100."]}